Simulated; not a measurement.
{"film": "amorphous InGaZnO₄ of low density (4.75 g/cm³)", "defect": "one added H", "method": "Plane-wave PAW DFT in VASP 6.6.1, with the potentials In_d, Ga_d_GW, Zn, O and H, at 450 eV, in a periodic amorphous cell of about 72 metal atoms, made self-consistent at the one k-point (¼, ¼, ¼). Each run begins with a rough one in PBEsol, which in a charged cell gives a BRMIX warning, as it starts from neutral atoms. Every run is a single point at a structure that r²SCAN relaxed in our DFT code, in a cell that a learned potential had quenched. A defect's structure is a minimum from a search about one site. It needn't be the lowest there, nor its charge the stable one. The cell has one defect for about 100 O, and a uniform background cancels any charge. Its O are matched to the perfect film's by the least movement, which also names any vacant site, and a distance from the defect is from the nearest of that site and its H. r²SCAN and LAK are meta-GGAs, and HSE06 is a screened hybrid. A quadrupole coupling, as NMR sees it, is C_Q = eQV_zz/h, where V_zz is the largest principal value in size of the electric field gradient at the nucleus, with the atoms at rest and no spin. η is that tensor's asymmetry, from 0 to 1, and near 1 the sign of C_Q means little. Q is 2.85783 for ²H, −25.58 for ¹⁷O, 772 for ¹¹⁵In, 107 for ⁷¹Ga and 122 for ⁶⁷Zn, in mb (Pyykkö, Mol. Phys. 116, 1328, 2018), the last good to 8%. The cores are frozen, so their polarisation is left out. The atoms described are any H, any hydroxyl's O, the nearest metal to any H on metal and, where electrons are trapped, the nearby metal or pair of metals whose spheres gain most s electrons in r²SCAN. Beside an H, those must also match the metals that hold the electrons in our DFT code. If that leaves no O or no metal, the most changed one is added, which is that within 4 Å whose 1s level the defect moves most, up or down. In, Ga and Zn count as bonded to O within 2.65, 2.35 and 2.5 Å, and to H within 2.45, 2.2 and 2.25, and H to O within 1.3.", "film's_making": "The film is modelled by 8 cubic, periodic and stoichiometric cells of 168 atoms, with no surface and no hydrogen of their own. A learned potential cooled each from a melt, at 10 K/ps from 1,900 to 700 K, in a swollen box that it then released, which left it less dense, with wider voids. r²SCAN relaxed the cells to zero pressure, though a cube keeps a shear stress of about 1 GPa, and aged them: it put a vacancy (neutral, and +2) or a proton at each O, or a hydride beside each metal atom, relaxed, undid that and relaxed again, and kept any form that was over 0.04 eV lower with no O–O or metal–metal bond. A wider search can still find lower ones. A sputtered or ALD film isn't made so, and its structure may differ.", "known_errors": "Against PySCF's r²SCAN with all electrons in 11 small molecules, the gradients at In, Ga and Zn were on average 10 to 12% too small with the usual potentials, and 2 to 4% with semicore ones, which free the next s and p shells. With either they were about 4% too small at O, and 3% too large at H. In four cells of amorphous InGaZnO₄, semicore potentials raised In's by 10%, Ga's by 9% and Zn's by 4%. No value here is corrected for that. In five defects' cells with the usual potentials, a cutoff of 600 eV or four k-points moved an element's in r²SCAN by under 1% on average. No larger cell was tried, and no second code has repeated a film.", "lab_check": "Against seven measured couplings of Zn, Ga and O in crystalline oxides and hydroxides, r²SCAN's median miss was 20%, which misses our bar of 15%, LAK's 20% and HSE06's 18%. r²SCAN's were 20 to 26% too small at three Ga, 43% at the one Zn, and up to 17% too large at three O. With semicore potentials, which we tried afterwards, its median miss was 18%. We found none at In or H, or in a film.", "series": "Quadrupole couplings: added H atoms in amorphous InGaZnO₄ of low density (4.75 g/cm³)", "cell": {"name": "cell 7, site 149, from a later search", "atoms_with_no_defect": "In24 Ga24 Zn24 O96", "side_Å": 13.74, "film's_density_g/cm³": 4.75}, "charge": "+1", "hydrogen_is": "a hydroxyl", "atoms_within_4_Å_of_the_defect_or_described_below,_by_their_numbers_in_this_cell,_xyz_in_Å": "H 168: 0.00 0.00 0.00; O 153: 0.09 -0.73 -0.63; O 111: 1.09 -0.79 1.89; Ga 29: 1.26 -2.00 0.48; Zn 70: 1.46 -0.01 -2.13; O 88: -0.56 2.61 0.44; O 149: -2.63 0.59 -0.34; In 15: -1.99 -0.85 -1.67; O 113: 1.92 1.62 -1.32; Ga 28: -2.12 2.32 -0.52; Zn 53: 0.89 3.09 -0.63; Zn 57: -3.01 0.04 1.43; O 83: 0.05 -3.12 1.54; O 133: 3.20 -1.60 0.20; O 109: 0.58 -1.07 -3.42; In 6: -0.30 -1.67 3.22; O 128: -2.35 -2.67 -0.78; O 150: 1.54 -3.20 -0.91; In 21: 1.78 0.63 3.16; O 161: -2.32 -1.55 2.43; Zn 69: -1.91 -3.02 1.07; O 156: -1.94 0.40 -3.27; O 121: -2.54 1.52 2.57; O 75: -0.11 0.36 3.97", "about_this_form": ["The film doesn't go back once this defect is undone, so its changes include a lasting rearrangement."], "nuclei": [{"nucleus": "²H of atom 168", "is": "a hydroxyl's H", "neighbours_(and_how_many_O_each_metal_has)": "nearest O at 0.972 and 2.32 Å; its O has Ga at 2.05 Å (5 O), Zn at 2.15 Å (4 O), In at 2.33 Å (5 O)", "C_Q_MHz": {"r²SCAN": 0.282, "LAK": 0.282, "HSE06": 0.284}, "η": {"r²SCAN": 0.03, "LAK": 0.04, "HSE06": 0.03}}, {"nucleus": "¹⁷O of atom 153", "is": "a hydroxyl's O", "neighbours_(and_how_many_O_each_metal_has)": "Ga at 2.05 Å (5 O), Zn at 2.15 Å (4 O), In at 2.33 Å (5 O); H at 0.972 Å", "from_the_defect_Å": 0.97, "in_the_perfect_film": "Zn at 1.99 Å (4 O), In at 2.03 Å (5 O), In at 2.08 Å (5 O)", "moved_from_there_Å": 4.15, "in_the_perfect_film_in_r²SCAN": {"C_Q_MHz": 4.83, "η": 0.56}, "C_Q_MHz": {"r²SCAN": -5.51, "LAK": -5.83, "HSE06": -5.51}, "η": {"r²SCAN": 0.62, "LAK": 0.56, "HSE06": 0.66}}, {"nucleus": "⁶⁷Zn of atom 53", "is": "the most changed metal within 4 Å", "neighbours": "O at 1.86, 1.93 and 1.96 Å; nearest metal In at 2.98 Å", "from_the_defect_Å": 3.28, "in_the_perfect_film": "O at 1.91, 1.91, 1.99 and 2.07 Å; nearest metal In at 2.89 Å", "moved_from_there_Å": 0.56, "in_the_perfect_film_in_r²SCAN": {"C_Q_MHz": -21.4, "η": 0.68}, "C_Q_MHz": {"r²SCAN": 47.0, "LAK": 47.7, "HSE06": 48.0}, "η": {"r²SCAN": 0.51, "LAK": 0.49, "HSE06": 0.56}}], "other_atoms_within_4_Å": {"columns": "the atom (and its neighbours), its distance from the defect in Å, C_Q in MHz in the perfect film in r²SCAN, the same here in r²SCAN, LAK and HSE06, and η here in r²SCAN", "rows": ["O 111 (In2Ga) 2.32 -4.08 4.11 3.64 4.38 0.86", "Ga 29 (5 O, was 4 O) 2.41 48.0 -29.6 -30.0 -30.8 0.79", "Zn 70 (4 O, was 3 O) 2.58 -51.5 -38.1 -38.4 -40.2 0.54", "O 88 (InGaZn, was InGaZn2) 2.70 -3.24 4.78 4.48 4.93 0.62", "O 149 (InGaZn) 2.72 5.11 5.11 4.70 5.33 0.66", "In 15 (5 O, was 4 O) 2.73 364 -312 -312 -332 0.62", "O 113 (InZn2) 2.84 4.99 4.13 3.57 4.38 0.69", "Ga 28 (4 O) 3.18 9.3 16.4 16.5 17.0 0.92", "Zn 57 (4 O) 3.33 -15.7 -14.4 -14.6 -15.1 0.80", "O 83 (In2GaZn) 3.48 2.55 -2.26 2.09 -2.39 0.86", "O 133 (Ga2Zn) 3.58 -4.40 4.50 4.12 4.66 0.91", "O 109 (In2Zn) 3.63 2.72 2.80 2.45 3.04 0.59", "In 6 (6 O) 3.64 -151 -192 -190 -202 0.43", "O 128 (InZn3) 3.64 -2.95 -2.90 -2.73 -3.06 0.58", "O 150 (InGaZn) 3.67 4.09 4.37 3.92 4.62 0.56", "In 21 (4 O, was 5 O) 3.68 163 574 560 607 0.21", "O 161 (In2Zn2) 3.70 -1.39 2.15 2.03 2.26 0.52", "Zn 69 (4 O) 3.73 13.4 -13.8 -14.1 -14.4 0.41", "O 156 (In3Ga) 3.82 -3.37 -3.54 -3.32 -3.71 0.18", "O 121 (InGaZn) 3.92 5.14 5.47 5.09 5.67 0.64", "O 75 (In2Ga) 3.99 5.29 6.40 6.00 6.65 0.21"]}, "run_times": ["r²SCAN ground state, with core levels and field gradients, in VASP, 2 runs (168 to 169 atoms): 931 to 1,108 s each on 16 vCPUs (AMD EPYC).", "LAK ground state, with core levels and field gradients, in VASP (169 atoms): 661 s on 16 vCPUs (AMD EPYC).", "HSE06 ground state, with core levels and field gradients, in VASP (169 atoms): 2,670 s on 16 vCPUs (AMD EPYC)."]}